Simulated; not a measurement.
{"formula": "InAs", "space_group": "F-43m", "property": "relaxed structure and ground state", "method": {"name": "PBE+D3", "program": "dft", "in_general": "The crystal is relaxed with density functional theory in a plane-wave PAW code, using PBE+D3, with spin. That is PBE, a GGA functional, with the D3(BJ) correction for dispersion forces. DFT starts from a learned potential's guess (PET-MAD or PET-OMat) where that lies near the starting structure, and from the starting structure too where the guess goes far. A few collinear magnetic orders are tried wherever a moment survives, and the relaxation keeps the starting symmetry unless such an order lowers it. All this is at 0 K, for perfectly ordered crystals, without zero-point energy, spin–orbit coupling or a Hubbard U."}, "structure": {"cell": {"a": 6.111}, "sites": [["In", "4a", 0, 0, 0], ["As", "4c", 0.25, 0.25, 0.25]], "relaxed_in": "PBE+D3", "starting_structure": "a measured one from the Crystallography Open Database", "before_relaxation": {"space_group": "F-43m", "cell": {"a": 6.048}, "sites": [["In", "4a", 0, 0, 0], ["As", "4c", 0.25, 0.25, 0.25]]}}, "values": {"volume_Å3_per_atom": 28.52, "density_g_per_cm3": 5.52, "formation_energy_eV_per_atom": -0.176, "band_gap_eV": 0.0, "magnetic_order": "none"}, "measured": ["Measured at an unlisted temperature: a = 6.048 Å (Iandelli, Gazzetta Chimica Italiana 71, 58, 1941; COD 1537448). Cells that old were often given in kX units, and so may be 0.2% too short. The relaxed volume is 3.2% larger."], "notes_on_the_results": {"notes": ["Relaxed InAs: space group F-43m, 2 atoms in the primitive cell, 28.52 Å³ per atom, 5.52 g/cm³", "Neighbours: In has 4 As at 2.65 Å [InAs₄ tetrahedron]. As has 4 In at 2.65 Å.", "Formation energy: −0.176 eV per atom, from fcc In (space group Fm-3m, not its usual form) and grey As (space group R-3m).", "Magnetism: no moments survive from a start with parallel spins.", "Band gap (PBE+D3): none, or under 0.05 eV, as the valence and conduction bands touch or nearly do. The density of states at the Fermi level, averaged over about 0.1 eV, is under 0.02 per eV per atom."]}, "run_times": {"this_calculation": ["The learned potential PET-MAD, first guess at the structure, which DFT may not use (2 atoms): 10 s on 4 vCPUs (AMD EPYC).", "PBE+D3 single point, 3 runs (2 atoms): from 2 s (6×6×6 k-mesh, spin-polarised) to 3 s (1,024 k-points, spin-polarised, light settings) on 4 vCPUs (Intel Xeon), summing to 7 s.", "PBE+D3 relaxation, 2 runs (2 atoms): 8 s (15×15×15 k-mesh, 2 steps) and 11 s (12×12×12 k-mesh, 4 steps) on 4 vCPUs (Intel Xeon).", "PBE+D3 single point with band energies, 3 runs (2 atoms, 9×9×9 k-mesh): from 2 s (bands at 2 k-points) to 9 s (bands at 413 k-points) on 4 vCPUs (Intel Xeon), summing to 14 s.", "s-dftd3, D3 dispersion energies at several volumes (2 atoms): 1 s on 4 vCPUs (AMD EPYC).", "Together these used 3.4 vCPU-minutes."]}}